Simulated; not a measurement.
{"property": "adsorption energy", "adsorbate": "AsH3", "adsorbate_name": "arsine", "adsorbate_formula": "H3As", "surface": "bare Cu(111)", "series": ["Adsorption of the hydrides of Ge, As, Se and Br on bare Cu(111), changing the element", "Adsorption of the hydrides of group 15 on bare Cu(111), changing the element", "Adsorption of compounds of As on bare Cu(111), changing the ligands", "Adsorption of the compounds MH3 on bare Cu(111), changing the central atom M", "Adsorption of AsH3 on the close-packed faces of bare metals, changing the metal", "Adsorption of AsH3 on the metals, nitrides and oxides that meet in selective deposition, changing the surface"], "definition": "The energy of the slab with one adsorbate, less those of the relaxed clean slab and the free adsorbate, so that a negative one means binding. It has no zero-point, thermal or spin–orbit term.", "method": "Plane-wave PAW DFT, with a dipole correction and Gaussian smearing of 0.2 eV, extrapolated to none. r²SCAN+rVV10 relaxed the slabs at a cutoff of 570 eV with a shifted 2×2 mesh, and their energies are single points with a shifted 4×4 mesh. rev-vdW-DF2, vdW-DF2 and RPBE each relaxed the lowest structure and its references again, with no search of its own (so a looser form may be lower in it) and with the slab scaled to its own lattice, at 510 eV (570 for vdW-DF2). The free adsorbate is in a box, at Γ with 0.01 eV of smearing. The DFT code's cutoffs are the middle of a smooth edge, and its single points have its search for lower electronic states. The slab's runs have no spin.", "slab": "The slab was cut from the bulk crystal, with 4 atomic layers. The lowest 2 are held at the bulk's places. Its cell has 64 Cu, and one adsorbate on one side, which is 1.14 per nm².", "search": "The learned potential PET-MAD with D3 and another learned potential proposed poses from 208 starts and 48 further moves. DFT took a few steps in 10 trials, and went on to relax 4. The search was for the whole molecule, and didn't look for its reactions, whose products may lie much lower. Starts were put in contact, so a barrier may lie between the gas and a structure here.", "known_errors": "Against 16 measured energies of NH₃ and small organic molecules on Cu, Ag, Au and Pt, r²SCAN+rVV10 failed our check. It missed them by 0.22 eV on average (31% of their mean), always binding too strongly, and changes between like cases by 0.22 eV (42%). The other methods' errors in the energies were 11% in rev-vdW-DF2, 34% in vdW-DF2 and 55% in RPBE (4 cases). None of those adsorbates had As. Against the RPA on its own structures, on Cu, Ru, Mo and TiN, r²SCAN+rVV10 bound molecules more strongly by 0.42 eV on average (44%, in 38 cases), and atoms and radicals by 0.45 eV (12%, in 17). rev-vdW-DF2 did so by 21% and 13%. In 70 random cases, two searches that were at least as thorough as this one differed by over 0.05 eV in five (by up to 1.2 eV, or about 50%), and in a sixth only one of them found a minimum with the molecule whole. So a lower structure is missed in a few per cent or more. In 25 cases, 1.3 to 2 times the area moved the energy by 0.02 eV on average (1%), and 0.19 at most. On ten metallic faces two more held layers moved CO's and O's energies by 0.06 eV on average (2%), and by 0.13 at most.", "adsorption_energy_eV": {"r²SCAN+rVV10": -0.74, "rev-vdW-DF2": -0.57, "vdW-DF2": -0.26, "RPBE": -0.12}, "agreement": "The 4 functionals agree on the sign. They span 0.62 eV, or 84% of r²SCAN+rVV10's value.", "in_r²SCAN+rVV10": {"geometry": {"about": "A bond here is a distance within 0.4 Å of the sum of two covalent radii, or 0.3 Å with H.", "binding": "Its As is bonded to 1 Cu of the surface.", "bonds_to_the_surface": {"adsorbate As (which had bonds to 3 H) to surface Cu": {"ang": [2.36], "bond_index_ICOBI": [0.26]}}, "height_of_its_lowest_As_over_the_outermost_Cu_ang": 2.45, "its_most_changed_bonds_free_and_adsorbed_ang": {"As–H": [[1.516, 1.509], [1.516, 1.509], [1.516, 1.509]]}, "angles_free_and_adsorbed_deg": {"at its bonded As": [[91.4, 91.4, 91.5], [96.7, 96.7, 96.8]]}, "largest_move_in_the_slab_but_for_H_ang": {"Cu": 0.09}, "shortest_distance_to_its_periodic_images_ang": 7.85}, "parts_of_the_energy_eV": {"straining_the_slab": 0.03, "straining_the_adsorbate": 0.05, "joining_the_two_in_those_shapes": -0.82}, "rVV10's_term_within_the_whole_eV": -0.23, "bader_charges_e": {"net_on_the_adsorbate's_atoms": 0.14, "at_its_closest_bonds_before_and_after": {"adsorbate As (which had bonds to 3 H)": [0.75, 0.79], "surface Cu": [-0.03, 0.02]}}, "dipole_of_the_free_adsorbate_debye": 0.24, "work_function_clean_and_covered_eV": [4.93, 4.15], "d_band_centre_of_the_clean_site_from_the_fermi_level_eV": {"Cu": -2.61}, "vibrations": {"about": "Harmonic and unscaled. The slab is fixed but for atoms bonded to the adsorbate (unless 6.5 or more times as heavy as their partner), so some modes are partly the slab's. The zero-point change is with all of it fixed. The adsorbed list has only modes with over 12% of their kinetic energy on the adsorbate, so it may lack the As–Cu stretching against the surface, in which mostly the slab's lighter atom moves. Modes against the surface are rough, and those under 100 cm⁻¹ aren't listed.", "free_per_cm": [2204, 2204, 2187, 1021, 1020, 929], "adsorbed_per_cm": [2206, 2204, 2188, 989, 989, 887, 327, 325, 212], "change_of_zero_point_energy_on_adsorption_eV": 0.05}, "other_relaxed_structures": [{"binding": "3 of its H are each bonded to 1 Cu of the surface.", "closest_bonds": ["adsorbate H (which had bonds to 1 As) to surface Cu, 1.89 Å", "adsorbate H (which had bonds to 1 As) to surface Cu, 1.89 Å"], "energy_from_the_same_zero_eV": -0.48}], "structure": {"about": "In Å, from the slab's nearest atom, with z along the outward normal.", "cell_ang": [[10.07, 0.0, 0.0], [-5.035, 8.721, 0.0], [0.0, 0.0, 23.0]], "adsorbate": ["As 0.00 0.00 2.36", "H 0.21 1.28 3.13", "H -1.21 -0.47 3.13", "H 1.02 -0.82 3.12"], "nearest_atoms_of_the_slab": ["Cu 0.00 0.00 0.00", "Cu 1.27 -2.20 -0.10", "Cu 1.27 2.20 -0.10", "Cu -2.54 0.00 -0.10", "Cu 2.54 0.00 -0.10", "Cu -1.27 -2.20 -0.10", "Cu -1.27 2.20 -0.10", "Cu 3.78 -2.18 -0.09", "Cu -3.78 -2.18 -0.09", "Cu 0.00 4.37 -0.09"]}}, "as_the_other_functionals_relaxed_it": {"rev-vdW-DF2": {"lattice_longer_by_percent": 1.3, "bond_from_its_As_to_Cu_ang": 2.41}, "vdW-DF2": {"lattice_longer_by_percent": 5.4, "bond_from_its_As_to_Cu_ang": 2.65}, "RPBE": {"lattice_longer_by_percent": 3.2, "bond_from_its_As_to_Cu_ang": 2.49}}, "orbital_levels_from_the_vacuum_eV": {"about": "An empty level within 1.2 eV of the vacuum is left out.", "r²SCAN+rVV10": {"free_adsorbate": {"highest_filled": -7.06}}}, "runs_below": "They are those on the slab with its adsorbate, and any that ran out of memory. The references' had like inputs, and are left out with their warnings. The first steps were stopped after six on purpose, which the DFT code can call a failure.", "run_times": ["relaxations with a learned potential, and not DFT (68 atoms): 6 s on one shared H100.", "search for poses with the learned potential PET-MAD-S 1.6.0 and D3 (68 atoms): 570 s on 16 vCPUs (AMD EPYC).", "r²SCAN+rVV10 first steps from several poses in the DFT code, 3 runs (68 atoms): 273 to 437 s each on 8 vCPUs (AMD EPYC).", "r²SCAN+rVV10 relaxation, 2 runs (68 atoms): 84 to 274 s each on 8 vCPUs (AMD EPYC).", "r²SCAN+rVV10 forces at displaced structures, for vibrations, in the DFT code (68 atoms): 1,803 s on 8 vCPUs (AMD EPYC).", "r²SCAN+rVV10 single point, 2 runs (68 atoms): 417 to 1,019 s each on 8 vCPUs (AMD EPYC).", "rev-vdW-DF2 relaxation (68 atoms): 119 s on 8 vCPUs (AMD EPYC).", "rev-vdW-DF2 single point (68 atoms): 129 s on 8 vCPUs (AMD EPYC).", "vdW-DF2 relaxation (68 atoms): 168 s on 8 vCPUs (AMD EPYC).", "vdW-DF2 single point (68 atoms): 92 s on 16 vCPUs (AMD EPYC).", "RPBE relaxation (68 atoms): 90 s on 8 vCPUs (AMD EPYC).", "RPBE single point (68 atoms): 55 s on 16 vCPUs (AMD EPYC)."]}